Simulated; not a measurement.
{"formula": "CaMnF4", "space_group": "C2/c", "property": "refractive index and optical absorption", "method": {"name": "r²SCAN+U by independent particles, moved to HSE06's gap, without excitons, local fields, phonons or spin–orbit coupling", "program": "dft", "known_error": "We have no test on magnets, and in our tests on 54 other crystals with direct gaps over 1.2 eV, it missed the refractive index measured below the gap by 3% on average."}, "notes": ["In a magnet one shift for all transitions is crude, and those within an ion's own shell, which colour many such crystals, are missing.", "The onsets share the error of HSE06's gap. We have no test on such salts of divalent manganese, and in our tests on ten ionic halides without moments, to which it gave 4 to 6 eV, HSE06 was 1.1 to 2.6 eV narrower than the measured band gap.", "The remaining notes are on the crystal's structure and ground state.", "In our tests on five chlorides and bromides, the gap in r²SCAN with a U was up to 1.5 eV too narrow. We have tested no fluoride, whose gap may be several eV too narrow.", "r²SCAN+U can choose the wrong magnetic order, or give one to a crystal that really has none."], "caution": "The crystal's structure or ground state is in some doubt; see the notes after the results.", "structure": {"cell": {"a": 7.224, "b": 10.935, "c": 5.306, "beta": 131.58}, "sites": [["Ca", "4e", 0, 0.1327, 0.25], ["Mn", "4e", 0, 0.6009, 0.25], ["F", "8f", 0.1707, 0.2797, 0.663], ["F", "8f", 0.2491, 0.4773, 0.2431]], "relaxed_in": "r²SCAN+U (U = 1.7 eV on Mn)", "starting_structure": "a calculated one from the Alexandria database"}, "values": {"refractive_index_at_long_wavelengths": 1.49, "electronic_permittivity": 2.21, "refractive_index_at_589_nm": 1.49, "birefringence_at_long_wavelengths": 0.009, "birefringence_at_589_nm": 0.01, "abbe_number": 87, "onset_of_direct_absorption_at_1_per_μm_eV": 6.82, "onset_above_band_gap_eV": 1.45, "onset_of_direct_absorption_at_10_per_μm_eV": 9.04, "direct_absorption_at_589_nm_per_μm": 0, "efficiency_of_an_ideal_solar_cell_0.5_μm_thick_by_direct_absorption_percent": 0.0}, "ground_state": {"method": "r²SCAN+U", "program": "dft", "energy_above_hull_meV_per_atom": 12, "magnetic_order": "ferromagnetic", "kind_of_order_is_decided_in_this_method": false}, "notes_on_the_results": {"notes": ["Every transition is moved up by 1.23 eV, which makes the least direct gap 5.56 eV, as in HSE06. The band gap in HSE06 is 5.37 eV, and without phonons nothing is absorbed between the two.", "The transition across r²SCAN+U's least direct gap, at Γ, is forbidden or nearly so: its Kane energy 2|p|²/m is under 0.01 eV. The first transition at that point whose mean Kane energy is 1 eV or more lies 2.84 eV higher.", "Direct absorption that is under 1 per μm, but can still matter in a thick piece, begins at the least direct gap of 5.56 eV.", "Some polarisation reaches 1 per μm at 6.70 eV, and at 7.06 eV all of them do, a spread of 0.36 eV. The first polarisation lies at 30° from c and the last at 4° from a, 82° apart.", "The remaining notes are on the crystal's structure and ground state.", "The magnetic order is undecided, since the lowest states are too close to rank with confidence.", "The gap depends on the order: in r²SCAN+U and on the same k-points, another state, with opposed spins and no net moment, has a gap that is 0.38 eV wider."]}, "run_times": {"this_property": ["HSE06 single point with band energies (12 atoms, 32 k-points, bands at 4 k-points, spin-polarised): 19 s on 16 vCPUs (AMD EPYC).", "r²SCAN+U single point with independent-particle optics (12 atoms, 256 k-points, 113 bands, k·p interpolation between the k-points, spin-polarised): 46 s on 16 vCPUs (AMD EPYC).", "r²SCAN+U single point with independent-particle optics (12 atoms, 256 k-points, 1 k-point for the optics, 41 empty bands, spin-polarised): 30 s on 16 vCPUs (AMD EPYC).", "Together these used 25 vCPU-minutes."]}}